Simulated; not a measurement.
{"material": "amorphous SiO₂/largely crystalline HfO₂ with an oxide layer of 75% Sr and 25% Sc", "family": "dipole layers between amorphous silica and largely crystalline hafnia", "design": {"dopant": "Sc", "codopant": "Sr", "share": 75}, "added_cations_1e14_per_cm2": {"Sc": 1.81, "Sr": 5.44}, "method": "Learned potentials made this structure. NEP89 quenched the two films, and PET-MAD relaxed them, and then, with every mass set to 25 u, melted the middle of the stack at 5000 K, held it at 3200 K for 4.5 ps, cooled it to 1400 K in 9 ps and then to 100 K, and relaxed it. r²SCAN at 500 eV (PAW, Γ point, dipole correction) then relaxed it for up to 12 steps, towards 0.12 eV/Å. Atoms tagged 0 stayed where the potentials put them, and those tagged 2 moved as one body. The undoped stacks' and crystalline oxides' values were calculated beforehand in the DFT code, with the same PAW files. A threshold shift is the vacuum step of a blank, which is the same stack with a layer of HfO₂, less this stack's.", "check_against_measurements": "This method missed its check: for six elements, differences between mean shifts were 0.32 V off, where 0.25 was allowed and predicting no change gives 0.44. That supports a large change's direction, and not its size. The other quantities are unchecked. Measured with Sc alone, in other stacks: −0.05 V for a whole film of its oxide, with fixed charge taken out (Adachi et al., ECS Transactions 11(4), 157, 2007). Measured with Sr alone, in other stacks: the most negative of five caps of unknown dose (Kirsch et al., Applied Physics Letters, 2008), whose shifts were 0.25 to 0.6 V in size (Sivasubramani et al., VLSI Symposium 2007).", "limits": "There is no silicon channel, gate metal or fixed charge, and the layer was put at the interface by hand. The potentials have no explicit long-range electrostatics. PET-MAD's energies favour large dipoles more than r²SCAN's do, so it probably exaggerates differences between layers. The slab's free faces can set its gap. The melt's height is fixed by an assumed volume for each oxide, which the added thickness mostly repeats.", "note": "This is one small glass. Its step scatters from glass to glass by 0.6 to 1.2 V, depending on the layer, so only the mean of many is a prediction. A state's shares are as the DFT code divides it among the atoms, and another division would give other shares.", "zero_of_the_shifts": "The blank only adds HfO₂ to HfO₂, which should shift nothing, yet its vacuum step lies 0.26 ± 0.05 V from that of the stack with no layer, for an unknown cause. So the zero of these shifts is unsure by about that much, and those from the blank were mostly more negative than the measured ones.", "threshold_shift_of_all_cells_V": {"mean": -0.955, "standard_error": 0.077, "cells": 127, "mean_from_the_stack_with_no_layer": -0.691}, "r2SCAN": {"vacuum_step_hafnia_less_silica_eV": 0.839, "slab_gap_eV": 2.968, "highest_filled_state_shares": {"Si": 0.0, "O": 0.96, "Hf": 0.04, "Sr": 0.01, "Sc": 0.0}, "lowest_empty_state_shares": {"Si": 0.33, "O": 0.64, "Hf": 0.0, "Sr": 0.02, "Sc": 0.01}, "threshold_shift_V": -2.383, "largest_force_left_eV_per_angstrom": 0.097, "dopants": {"Sc": {"effective_coordination_number": 3.71, "oxygen_bond_angstrom": 1.983, "share_of_its_oxygens_on_Si": 0.14, "share_of_its_oxygens_on_Hf": 0.71}, "Sr": {"effective_coordination_number": 5.33, "oxygen_bond_angstrom": 2.527, "share_of_its_oxygens_on_Si": 0.23, "share_of_its_oxygens_on_Hf": 0.77}}, "Si_O_Si_bridges": 45, "oxygens_on_one_Si": 5, "O_O_bonds": 0}, "structure_from_the_learned_potentials": {"cell_angstrom": [10.5, 10.5, 29.0], "elements": "Si O Si Si Si O O O O Si O O Si O O O O O Si O O Si O O Si Si O Si O Si O O O O Si O O Si O Si O O O Si Si O Si Si Si O Si O O O Si O O O O O O O O Si O O O O O Si O O Hf O Hf O O O O O O Hf O O O Hf Hf O Hf O O Hf Hf Hf O O Hf O Hf O O Hf Hf Hf O Hf O O O Hf O O Hf Hf Hf O O O O O O Hf O O Hf O O O O O O O O O O Hf O O Hf Hf O O O O Sr Sc O O O Sc Sr O O O O Sr O Sr O Sr Sr", "tags": "00001001110001000001110011011001110110111000011011000011100110111100100022121212221221212222211121112112212222112212212112211122222111111211111111111111111111111", "positions_angstrom": [[8.664, 9.329, 6.239], [10.185, 8.838, 6.178], [7.684, 6.596, 6.092], [7.259, 2.282, 8.518], [8.15, 8.787, 11.582], [2.057, 10.131, 6.16], [5.978, 1.662, 7.725], [2.592, 5.204, 10.797], [3.903, 6.917, 12.112], [2.758, 2.35, 9.126], [9.453, 3.037, 5.246], [3.985, 9.291, 7.636], [4.941, 5.082, 6.266], [10.156, 10.485, 9.341], [10.035, 4.465, 7.495], [1.264, 8.725, 8.224], [8.048, 9.364, 7.759], [1.68, 3.224, 8.292], [7.469, 8.053, 8.559], [5.721, 0.921, 12.087], [3.565, 7.365, 9.525], [3.432, 8.14, 13.064], [6.226, 5.941, 5.749], [8.746, 0.332, 5.629], [5.25, 4.325, 9.16], [3.793, 6.26, 10.675], [8.416, 2.32, 7.403], [9.177, 0.822, 10.387], [4.149, 3.154, 9.387], [5.539, 1.998, 6.179], [4.389, 0.881, 5.908], [0.53, 6.17, 12.328], [0.751, 8.448, 10.869], [7.836, 1.375, 9.706], [3.386, 0.126, 6.95], [2.206, 1.942, 10.601], [0.288, 4.96, 9.888], [2.026, 5.938, 6.113], [8.694, 10.321, 11.541], [5.327, 9.932, 11.648], [6.74, 3.697, 9.13], [6.88, 1.986, 5.256], [7.811, 8.13, 5.491], [4.512, 8.522, 8.937], [0.859, 4.606, 8.409], [10.078, 2.001, 10.974], [1.012, 2.133, 11.747], [1.22, 8.806, 6.603], [1.05, 5.073, 11.313], [5.114, 5.323, 10.447], [9.922, 4.499, 5.866], [8.8, 5.603, 5.47], [1.813, 5.718, 7.714], [5.887, 7.891, 8.418], [0.242, 7.595, 13.055], [1.061, 3.715, 12.187], [6.595, 8.922, 12.092], [4.932, 5.23, 7.869], [3.539, 5.602, 5.647], [1.787, 8.288, 13.205], [1.223, 1.278, 13.032], [0.9, 5.006, 5.349], [4.944, 9.61, 10.086], [0.537, 9.172, 9.552], [8.073, 8.134, 10.069], [9.221, 8.043, 12.523], [4.967, 3.49, 5.955], [1.839, 7.519, 5.86], [3.948, 9.55, 12.441], [8.409, 1.913, 5.832], [7.998, 6.759, 7.707], [3.024, 1.074, 8.193], [6.21, 5.192, 22.228], [7.322, 3.442, 21.938], [4.792, 0.048, 19.541], [10.043, 10.44, 21.741], [0.506, 5.377, 19.983], [7.652, 1.693, 23.752], [0.942, 10.483, 18.095], [4.844, 1.69, 23.704], [10.042, 3.435, 21.736], [3.546, 10.44, 23.327], [5.956, 8.466, 20.15], [2.074, 10.439, 21.935], [7.324, 10.444, 21.939], [1.99, 8.674, 18.169], [0.958, 1.689, 22.217], [5.844, 2.977, 17.326], [0.96, 8.69, 22.22], [2.402, 8.691, 23.75], [2.401, 1.692, 23.743], [8.798, 3.44, 23.325], [0.96, 5.188, 22.218], [2.037, 1.703, 18.457], [0.971, 5.446, 16.672], [8.678, 1.163, 18.904], [6.211, 8.694, 22.227], [6.994, 0.505, 15.792], [9.936, 7.156, 19.671], [3.996, 0.721, 17.708], [4.794, 10.442, 21.744], [4.462, 6.862, 19.614], [1.81, 4.941, 18.51], [8.797, 10.442, 23.327], [7.654, 5.191, 23.754], [4.021, 2.515, 16.227], [10.096, 1.691, 23.697], [4.844, 5.191, 23.703], [2.072, 6.94, 21.936], [6.208, 1.693, 22.228], [3.927, 4.089, 15.054], [8.038, 8.054, 16.62], [3.546, 6.939, 23.328], [3.544, 3.44, 23.327], [10.047, 10.454, 19.634], [10.041, 6.939, 21.736], [4.844, 8.689, 23.7], [0.22, 7.65, 17.859], [2.401, 5.19, 23.749], [6.361, 10.019, 18.208], [6.064, 1.788, 19.906], [8.8, 6.94, 23.328], [7.654, 8.696, 23.754], [3.32, 3.526, 17.991], [4.703, 3.477, 19.626], [5.9, 5.135, 20.05], [4.793, 6.94, 21.744], [10.096, 5.188, 23.693], [4.793, 3.44, 21.745], [2.073, 3.442, 21.932], [10.096, 8.685, 23.696], [3.556, 8.908, 19.445], [0.802, 8.71, 20.127], [5.481, 7.096, 17.874], [0.714, 3.237, 18.212], [7.207, 8.017, 18.451], [2.8, 6.753, 18.272], [7.322, 6.943, 21.944], [7.152, 1.348, 17.618], [9.592, 6.816, 16.316], [0.734, 1.534, 20.141], [8.724, 8.818, 19.629], [2.09, 1.913, 16.261], [8.466, 6.302, 18.646], [5.16, 9.294, 16.184], [6.405, 1.207, 14.08], [3.464, 1.728, 19.937], [8.7, 5.189, 15.651], [4.182, 7.909, 14.425], [7.194, 3.961, 15.88], [2.157, 10.493, 14.75], [2.706, 8.839, 16.408], [4.473, 1.223, 14.688], [10.44, 7.452, 14.637], [8.421, 2.715, 16.727], [4.391, 3.223, 12.874], [6.615, 3.113, 14.154], [3.17, 6.328, 15.865], [3.368, 5.051, 19.961], [0.116, 3.377, 15.804], [9.155, 3.545, 19.483]]}, "structure_after_r2SCAN": {"cell_angstrom": [10.5, 10.5, 29.0], "elements": "Si O Si Si Si O O O O Si O O Si O O O O O Si O O Si O O Si Si O Si O Si O O O O Si O O Si O Si O O O Si Si O Si Si Si O Si O O O Si O O O O O O O O Si O O O O O Si O O Hf O Hf O O O O O O Hf O O O Hf Hf O Hf O O Hf Hf Hf O O Hf O Hf O O Hf Hf Hf O Hf O O O Hf O O Hf Hf Hf O O O O O O Hf O O Hf O O O O O O O O O O Hf O O Hf Hf O O O O Sr Sc O O O Sc Sr O O O O Sr O Sr O Sr Sr", "tags": "00001001110001000001110011011001110110111000011011000011100110111100100022121212221221212222211121112112212222112212212112211122222111111211111111111111111111111", "positions_angstrom": [[8.664, 9.329, 6.239], [10.185, 8.838, 6.178], [7.684, 6.596, 6.092], [7.259, 2.282, 8.518], [8.041, 8.687, 11.603], [2.057, 10.131, 6.16], [5.978, 1.662, 7.725], [2.445, 5.21, 10.562], [3.606, 6.697, 12.175], [2.758, 2.347, 9.115], [9.453, 3.037, 5.246], [3.985, 9.291, 7.636], [4.941, 5.082, 6.266], [10.124, 10.426, 9.392], [10.035, 4.465, 7.495], [1.264, 8.725, 8.224], [8.048, 9.364, 7.759], [1.68, 3.224, 8.292], [7.469, 8.053, 8.559], [5.491, 0.709, 12.33], [3.564, 7.382, 9.552], [3.171, 7.941, 13.129], [6.226, 5.941, 5.749], [8.746, 0.332, 5.629], [5.232, 4.331, 9.18], [3.691, 6.218, 10.667], [8.416, 2.32, 7.403], [9.122, 0.739, 10.436], [4.144, 3.142, 9.367], [5.539, 1.998, 6.179], [4.389, 0.881, 5.908], [0.355, 5.997, 12.317], [0.672, 8.263, 10.807], [7.84, 1.377, 9.709], [3.386, 0.126, 6.95], [2.164, 1.844, 10.528], [0.153, 4.87, 9.854], [2.026, 5.938, 6.113], [8.583, 10.221, 11.544], [5.177, 9.764, 11.73], [6.729, 3.701, 9.114], [6.88, 1.986, 5.256], [7.811, 8.13, 5.491], [4.512, 8.522, 8.937], [0.859, 4.606, 8.409], [10.036, 1.87, 11.103], [1.032, 2.044, 11.718], [1.22, 8.806, 6.603], [0.972, 5.007, 11.244], [5.046, 5.339, 10.438], [9.922, 4.499, 5.866], [8.8, 5.603, 5.47], [1.813, 5.718, 7.714], [5.887, 7.891, 8.418], [0.006, 7.33, 13.181], [1.147, 3.636, 12.09], [6.479, 8.755, 12.068], [4.932, 5.23, 7.869], [3.539, 5.602, 5.647], [1.501, 8.106, 13.278], [1.446, 1.252, 12.998], [0.9, 5.006, 5.349], [4.895, 9.605, 10.11], [0.507, 9.103, 9.561], [8.05, 8.084, 10.066], [9.09, 7.937, 12.57], [4.967, 3.49, 5.955], [1.839, 7.519, 5.86], [3.779, 9.262, 12.415], [8.409, 1.913, 5.832], [7.998, 6.759, 7.707], [3.024, 1.074, 8.193], [5.695, 4.81, 22.35], [6.807, 3.06, 22.059], [4.227, -0.322, 19.69], [9.528, 10.058, 21.862], [0.003, 5.036, 20.104], [7.137, 1.311, 23.873], [0.41, 10.117, 18.22], [4.328, 1.308, 23.825], [9.527, 3.053, 21.858], [3.031, 10.057, 23.448], [5.459, 8.061, 20.258], [1.559, 10.057, 22.056], [6.808, 10.062, 22.06], [1.478, 8.318, 18.272], [0.443, 1.307, 22.339], [5.156, 2.736, 17.607], [0.445, 8.307, 22.341], [1.886, 8.308, 23.871], [1.886, 1.31, 23.865], [8.283, 3.057, 23.446], [0.445, 4.806, 22.34], [1.47, 1.35, 18.634], [0.322, 5.092, 16.817], [8.161, 0.79, 19.054], [5.696, 8.312, 22.348], [6.476, 0.314, 16.062], [9.432, 6.8, 19.792], [3.428, 0.363, 17.84], [4.279, 10.06, 21.866], [3.993, 6.497, 19.697], [1.288, 4.616, 18.63], [8.282, 10.06, 23.448], [7.139, 4.808, 23.876], [3.406, 2.235, 16.426], [9.58, 1.308, 23.818], [4.329, 4.809, 23.824], [1.557, 6.557, 22.058], [5.692, 1.311, 22.349], [3.185, 3.793, 15.252], [7.612, 7.806, 16.721], [3.031, 6.556, 23.45], [3.029, 3.057, 23.449], [9.526, 10.077, 19.773], [9.526, 6.556, 21.858], [4.329, 8.307, 23.821], [-0.273, 7.309, 17.971], [1.886, 4.807, 23.87], [5.814, 9.683, 18.369], [5.558, 1.42, 19.982], [8.285, 6.558, 23.449], [7.139, 8.314, 23.875], [2.696, 3.132, 18.187], [4.163, 3.131, 19.744], [5.402, 4.751, 20.152], [4.278, 6.558, 21.865], [9.581, 4.806, 23.815], [4.278, 3.058, 21.866], [1.558, 3.059, 22.053], [9.581, 8.303, 23.817], [3.051, 8.518, 19.538], [0.305, 8.331, 20.231], [5.05, 6.73, 17.981], [0.152, 2.904, 18.399], [6.726, 7.716, 18.544], [2.327, 6.388, 18.259], [6.807, 6.561, 22.065], [6.545, 1.092, 17.941], [9.086, 6.485, 16.44], [0.215, 1.147, 20.273], [8.214, 8.447, 19.771], [1.481, 1.594, 16.412], [7.996, 5.969, 18.674], [4.592, 9.017, 16.366], [5.876, 1.035, 14.399], [2.949, 1.344, 20.087], [8.106, 4.922, 15.778], [3.81, 7.657, 14.528], [6.534, 3.84, 16.273], [1.599, 10.256, 14.908], [2.124, 8.533, 16.468], [3.919, 0.927, 14.893], [10.169, 7.027, 14.724], [7.743, 2.628, 17.196], [3.695, 2.82, 13.174], [5.951, 2.936, 14.591], [2.317, 6.114, 15.768], [2.857, 4.735, 20.054], [-0.584, 3.027, 16.129], [8.586, 3.242, 19.648]]}, "run_times": ["melt and quench of 2 cells with the learned potential PET-MAD, 64 runs (161 atoms): 1,983 to 5,101 s each on 4 vCPUs (AMD EPYC, Intel Xeon).", "r²SCAN relaxation, 127 runs (161 atoms): 94 to 748 s each on 16 vCPUs (AMD EPYC, Intel Xeon).", "HSE06 single point, 4 runs (161 atoms): 388 to 964 s each on 16 vCPUs (AMD EPYC, Intel Xeon)."]}